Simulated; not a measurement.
{"formula": "Nb6CuGa", "space_group": "Pm-3", "property": "orbital make-up of the electronic states", "method": {"name": "r²SCAN, with Löwdin's projections of the states", "program": "our DFT code", "known_error": "In our tests on 61 crystals, our DFT code and VASP agreed within 0.05 eV on a centre and 1 point on a share nine times in ten, but another choice of orbitals often changes a share by 10 to 60% of itself, and typically moves a centre by 0.1 eV, or by 0.3 for an early metal's d and 0.7 for a metal's p."}, "notes": ["Our DFT code projects the states on free atoms' orbitals, made orthogonal by Löwdin's method, and our own script averages over energy, so counts and shares are approximate.", "A shell's centre is the mean energy of the middle 80% of its filled states, over all its element's atoms, and its marks are the means around their 10% and 90% points. Its count includes its share of the bonds, so a formally empty shell has one too.", "Energies are from the Fermi level, and states are counted down to −12 eV, or −17 for Nb 4d, Ga 4s and Ga 4p. A shell may have gaps between its marks, so its centre is a mean and needn't be a level. Weight in a distant band can pull a mark far out, and the centre too.", "Densities of states are of both spins, and are converged to about 5%, except beside narrow peaks and in dips. Those at the Fermi level are averaged over about 0.1 eV, so beside a steep edge they take in its tail.", "The rest of the states lies in shells that aren't named, such as most elements' outer s, or in no orbital, as between the atoms. Most metals' empty p shells aren't projected on, so their neighbours' counts and shares take in part of that weight."], "values": {"filled_shells": {"Nb 4d": {"electrons_per_atom": 4.3, "centre_eV": -1.98, "lower_mark_eV": -4.1, "upper_mark_eV": -0.3}, "Cu 3d": {"electrons_per_atom": 9.6, "centre_eV": -3.39, "lower_mark_eV": -3.9, "upper_mark_eV": -2.1}, "Ga 4s": {"electrons_per_atom": 1.0, "centre_eV": -7.21, "lower_mark_eV": -7.9, "upper_mark_eV": -3.7}, "Ga 4p": {"electrons_per_atom": 2.3, "centre_eV": -2.83, "lower_mark_eV": -4.5, "upper_mark_eV": -0.9}}, "states_at_the_fermi_level_per_eV_per_atom": 1.25, "mean_states_per_eV_per_atom_in_ranges_from_the_fermi_level": {"−1.5 to 0 eV": 0.95, "−0.3 to 0 eV": 1.47, "0 to 0.3 eV": 1.3, "0 to 1.5 eV": 0.69}, "shares_at_the_fermi_level_percent": {"Nb 4d": 84, "Ga 4p": 4, "Cu 3d": 4, "the rest": 9}, "states_at_the_fermi_level_per_eV_per_atom_of_its_element": {"Nb 4d": 1.39, "Cu 3d": 0.35, "Ga 4s": 0.039, "Ga 4p": 0.38}}, "structure": {"cell": {"a": 5.132}, "sites": [["Nb", "6f", 0.2462, 0, 0.5], ["Cu", "1a", 0, 0, 0], ["Ga", "1b", 0.5, 0.5, 0.5]], "relaxed_in": "r²SCAN", "starting_structure": "a calculated one from the Alexandria database"}, "ground_state": {"method": "r²SCAN", "program": "our DFT code", "energy_above_hull_meV_per_atom": 71, "magnetic_order": "none"}, "notes_on_the_results": {"notes": ["Within 1.5 eV of the Fermi level the density of states, per eV and atom and averaged over about 0.1 eV, is highest (1.47) at −0.15 eV. It stays above half of that from −0.38 to +0.58 eV. Within 1.5 eV of the Fermi level it is lowest (0.33) at −0.65 eV."]}, "run_times": {"this_property": ["Our DFT code, r²SCAN single point with density of states (8 atoms, 7×7×7 k-mesh, 13×13×13 k-mesh for the density of states): 28 s on 4 vCPUs (AMD EPYC)."]}}